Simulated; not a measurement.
{"formula": "NaZnCo2F8", "space_group": "Cmmm", "property": "relaxed structure and formation energy", "method": {"name": "r²SCAN+U (U = 2.3 eV on Co)", "program": "dft", "known_error": "On oxides and halides with a U in our tests, it missed measured formation enthalpies by 0.03 eV per atom and volumes by 1% on average. Its competing phases and elements may have used any of our builds. Put on one zero, their energies agreed within 0.13 meV per atom in nine of ten, but about one magnetic run in fifty ended in another state."}, "notes": ["A learned potential took the relaxation's first steps, and DFT finished it. No distortion of lower symmetry was looked for, except any that an order of spins or orbitals brings, so the crystal may be unstable against one.", "The hull is built from a list of measured and predicted phases of these elements, in the same method. Most of those were relaxed by a learned potential and then loosely by DFT, which in a few left the potential's cell as it was.", "The energies of the metals with a U, and of O₂, F₂ and Cl₂, each have a shift that is fitted to measured formation enthalpies.", "In our tests on fluorides of Cr and Co, the method favoured the metal's higher valence by about 0.2 eV per metal atom, which bears on the energy above the hull.", "A label such as F1 counts that element's sites, in the structure's order.", "The formation energy is relative to bcc Na, hcp Zn, Co's fitted energy and F₂'s fitted energy.", "Our list of phases has no other structure of this formula, so none was compared.", "Its gap is called direct or indirect in the zone of the magnetic cell, which is twice as large as the crystal's primitive cell and folds its bands.", "In our tests on five chlorides and bromides, the gap in r²SCAN with a U was up to 1.5 eV too narrow. We have tested no fluoride, whose gap may be several eV too narrow.", "r²SCAN+U can choose the wrong magnetic order, or give one to a crystal that really has none."], "caution": "Some of these results are doubtful; see the notes after them.", "structure": {"cell": {"a": 6.595, "b": 6.8, "c": 6.331}, "sites": [["Na", "2a", 0, 0, 0], ["Zn", "2d", 0, 0, 0.5], ["Co", "4l", 0, 0.5, 0.2504], ["F", "4i", 0, 0.323, 0], ["F", "4j", 0, 0.3079, 0.5], ["F", "8o", 0.2101, 0, 0.2708]], "relaxed_in": "r²SCAN+U (U = 2.3 eV on Co)", "before_relaxation": {"source": "a calculated one from the Alexandria database", "space_group": "Cmmm", "cell": {"a": 6.691, "b": 6.946, "c": 6.39}, "sites": [["Na", "2a", 0, 0, 0], ["Zn", "2d", 0, 0, 0.5], ["Co", "4l", 0, 0.5, 0.2505], ["F", "4i", 0, 0.3241, 0], ["F", "4j", 0, 0.3093, 0.5], ["F", "8o", 0.2117, 0, 0.2702]]}}, "values": {"formation_energy_eV_per_atom": -2.456, "energy_above_hull_meV_per_atom": 29, "band_gap_eV": 0.11, "gap_is_direct": false, "least_direct_gap_eV": 0.15, "density_g_per_cm3": 4.19, "volume_Å3_per_atom": 11.83, "magnetic_order": "antiferromagnetic", "kind_of_order_is_decided_in_this_method": true, "net_moment_μB_per_formula_unit": 0.0, "dimensions_of_bonding": 3, "is_polar": false, "nearest_neighbours_Å": {"Co–F": 1.92, "Zn–F": 2.01, "Na–F": 2.2}, "neighbours": {"Na": "6 F at 2.20 Å [NaF₆ octahedron, angles 78 to 102°]", "Zn": "6 F (4 at 2.01 and 2 at 2.09 Å) [ZnF₆ octahedron]", "Co": "6 F (2 at 1.92, 2 at 1.99 and 2 at 2.05 Å) [CoF₆ octahedron, angles 74 to 103°]", "F1": "2 Co at 1.99 Å (106° apart) and 1 Na at 2.20 Å", "F2": "2 Co at 2.05 Å and 1 Zn at 2.09 Å", "F3": "1 Co at 1.92 Å, 1 Zn at 2.01 Å and 1 Na at 2.20 Å"}, "shortest_distances_of_other_pairs_Å": {"Co–Co": 3.16, "Na–Zn": 3.17, "Zn–Co": 3.66, "Na–Co": 3.66}, "lowest_mixture_of_other_formulas": [{"formula": "NaCoF4", "space_group": "P2_1/c", "share_of_atoms": 0.5, "formation_energy_eV_per_atom": -2.486, "structure_is_by_analogy": true}, {"formula": "CoF2", "space_group": "P4_2/mnm", "share_of_atoms": 0.25, "formation_energy_eV_per_atom": -2.363, "structure_is_from": "the Materials Project"}, {"formula": "ZnF2", "space_group": "P4_2/mnm", "share_of_atoms": 0.25, "formation_energy_eV_per_atom": -2.605, "structure_is_from": "the Materials Project"}], "energy_above_that_mixture_meV_per_atom": 29}, "notes_on_the_results": {"notes": ["Through its 6 F, Na shares edges with 2 Zn, and corners with 8 Co. Through its 6 F, Zn shares edges with 2 Na, and corners with 8 Co. Through its 6 F, Co shares edges with 2 Co, and corners with 4 Na and 4 Zn.", "Occupations of the d shells' natural orbitals, out of 1 for each spin, with U = 2.3 eV on Co: Co, majority 1.00 × 4, 0.99 and minority 1.00, 0.59, 0.17, 0.12, 0.06.", "The electrons with a U may settle in several states, and this is the lowest that a search found in this cell."]}, "run_times": {"relaxation_and_ground_state": ["The learned potential PET-OMat, first guess at the structure, which DFT may not use (12 atoms): 6 s on 4 vCPUs (AMD EPYC).", "r²SCAN+U single point, 13 runs: from 12 s (12 atoms, 72 k-points, spin-polarised) to 37 s (12 atoms, 256 k-points, spin-polarised) on 4 vCPUs (Intel Xeon), summing to 4.5 min.", "r²SCAN+U single point, 13 runs (spin-polarised): from 8 s (24 atoms, 72 k-points, light settings) to 66 s (48 atoms, 48 k-points, light settings) on 16 vCPUs (Intel Xeon), summing to 4.1 min.", "r²SCAN+U search for the lowest filling of the orbitals, 2 runs (3×3×3 k-mesh, spin-polarised, light settings): 36 s (24 atoms) and 59 s (12 atoms) on 4 vCPUs (Intel Xeon).", "r²SCAN+U relaxation, 2 runs (12 atoms, spin-polarised): 10 s (256 k-points, 2 steps) and 14 s (144 k-points, 6 steps) on 16 vCPUs (Intel Xeon).", "r²SCAN+U single point with band energies, 2 runs (24 atoms, 128 k-points, spin-polarised): 40 s (bands at 33 k-points) and 61 s (bands at 114 k-points) on 16 vCPUs (Intel Xeon).", "Together these used 2.1 vCPU-hours."]}}